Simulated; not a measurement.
{"formula": "Sm(OH)2Cl", "space_group": "Pnma", "property": "Seebeck coefficient against doping and temperature", "of": {"carriers": "holes"}, "method": {"name": "Boltzmann equation at a constant relaxation time, on r²SCAN's bands with spin–orbit coupling", "program": "VASP 6.6.1 and BoltzTraP2 26.3.1", "known_error": "In our only tests with gaps over 1 eV in r²SCAN, on three oxides and TiCoSb, whose gaps reach 2.2 eV, it fell short of all 14 measured coefficients, typically by a third."}, "notes": ["The bands are VASP's, with its own PAW files, since our DFT code can't give spin–orbit coupling with the PAW files that we made to hold 4f in the core. So their gap without the coupling can differ from the ground state's.", "BoltzTraP2 interpolated the bands from 78 k-points that symmetry leaves distinct, and misses further points near the edges by about 3 meV.", "Each mass is that of one parabolic band with as many holes and the same conductivity or Seebeck coefficient.", "The values without an axis are for grains of all orientations side by side.", "While one sign of carrier conducts, the coefficient depends on how the relaxation time changes with energy, and not on its length. The second set of values has scattering in proportion to the density of states, which in doped crystals missed measurements by more, nearly always falling short, and sometimes had the wrong sign.", "Doping only moves the Fermi level in the static crystal's bands, which is crude at 10²¹ per cm³. Phonon drag and polarons are left out, and whether the crystal can be so doped or so heated isn't calculated.", "The remaining notes are on the crystal's structure and ground state.", "Sm is calculated as trivalent, with its 4f electrons held in the core, so their moment and levels are left out. Its PAW file is pslibrary's, regenerated with an added f projector that was set by agreement with VASP.", "Sm's empty 4f level may really lie below the conduction band, and narrow the gap.", "The gap in r²SCAN is usually too narrow, unless a real 4f level lies inside it."], "caution": "Some of these results are doubtful; see the notes after them.", "structure": {"cell": {"a": 12.663, "b": 3.752, "c": 6.263}, "sites": [["Sm", "4c", 0.0609, 0.25, 0.2483], ["O", "4c", 0.0444, 0.25, 0.6332], ["O", "4c", 0.4184, 0.25, 0.5003], ["H", "4c", 0.1136, 0.25, 0.6988], ["H", "4c", 0.3475, 0.25, 0.4432], ["Cl", "4c", 0.2809, 0.25, 0.9092]], "relaxed_in": "r²SCAN", "starting_structure": "a measured one from the Crystallography Open Database"}, "values": {"net_doping_per_cm3": [1e+18, 1e+19, 1e+20, 1e+21], "seebeck_coefficient_microvolt_per_K": {"300 K": [584, 387, 204, 80], "600 K": [700, 502, 309, 142], "900 K": [762, 564, 367, 183]}, "seebeck_coefficient_with_scattering_by_density_of_states_microvolt_per_K": {"300 K": [506, 310, 132, 32], "600 K": [617, 419, 227, 76], "900 K": [682, 484, 289, 114]}, "seebeck_coefficient_by_axis_microvolt_per_K": {"a": {"300 K": [607, 410, 224, 82], "600 K": [710, 512, 317, 139], "900 K": [766, 567, 370, 183]}, "b": {"300 K": [602, 406, 224, 97], "600 K": [730, 533, 339, 168], "900 K": [791, 593, 396, 208]}, "c": {"300 K": [571, 374, 190, 70], "600 K": [682, 484, 291, 128], "900 K": [743, 544, 348, 166]}}, "conductivity_over_relaxation_time_1e18_per_ohm_m_s": {"300 K": [0.015, 0.15, 1.4, 11], "600 K": [0.012, 0.12, 1.2, 10], "900 K": [0.01, 0.099, 0.98, 8.8]}, "conductivity_over_relaxation_time_by_axis_1e18_per_ohm_m_s": {"a": {"300 K": [0.0078, 0.078, 0.78, 7.3], "600 K": [0.0071, 0.071, 0.7, 6.3], "900 K": [0.006, 0.06, 0.6, 5.4]}, "b": {"300 K": [0.0096, 0.096, 0.93, 9.2], "600 K": [0.0092, 0.092, 0.92, 9.2], "900 K": [0.0088, 0.088, 0.88, 8.6]}, "c": {"300 K": [0.029, 0.28, 2.6, 16], "600 K": [0.02, 0.2, 1.9, 15], "900 K": [0.015, 0.15, 1.5, 12]}}, "fermi_level_below_the_valence_band_top_eV": {"300 K": [-0.11, -0.05, 0.02, 0.14], "600 K": [-0.29, -0.17, -0.05, 0.11], "900 K": [-0.49, -0.32, -0.13, 0.07]}, "conductivity_mass_in_electron_masses": {"300 K": [1.8, 1.8, 2.0, 2.6], "600 K": [2.3, 2.3, 2.4, 2.8], "900 K": [2.8, 2.8, 2.9, 3.2]}, "seebeck_mass_in_electron_masses": {"300 K": [2.0, 2.0, 2.1, 2.8], "600 K": [2.5, 2.5, 2.5, 2.8], "900 K": [2.7, 2.7, 2.7, 2.8]}, "highest_power_factor_over_relaxation_time_1e10_W_per_m_K2_s": {"300 K": 7.2, "600 K": 20, "900 K": 30}, "doping_at_that_power_factor_per_cm3": {"300 K": 5e+20, "600 K": 1e+21, "900 K": 1e+21}, "seebeck_coefficient_at_that_power_factor_microvolt_per_K": {"300 K": 105, "600 K": 142, "900 K": 183}, "gap_of_these_bands_eV": 5.2}, "ground_state": {"method": "r²SCAN", "program": "our DFT code", "energy_above_hull_meV_per_atom": 0, "magnetic_order_without_4f_moments": "none"}, "notes_on_the_results": {"notes": ["The bands have a gap of 5.20 eV, against a gap of 5.23 eV without spin–orbit coupling. The 4f electrons of Sm are held in the core. That leaves out their moments, which would scatter the carriers, and their levels, which may lie in the gap and trap them.", "Within 0.3 eV of their top, the valence bands have maxima at Γ (one valley).", "The highest power factor is sought among the dopings of 10¹⁷ to 10²¹ per cm³ that give the coefficient the carriers' own sign, and leave the Fermi level within 0.5 eV of the gap. At 600 and 900 K it is still rising at one of those limits."]}, "run_times": {"this_property": ["VASP, r²SCAN single point, 2 runs (24 atoms): 2.1 min (16 k-points, light settings) and 5.0 min (64 k-points) on 4 vCPUs (AMD EPYC).", "VASP, r²SCAN single point with band energies (24 atoms, 30 k-points, bands at 70 k-points): 4.8 min on 16 vCPUs (AMD EPYC).", "VASP, r²SCAN+SOC single point with band energies, 3 runs (24 atoms, 30 k-points): from 13 min (bands at 5 k-points) to 34 min (bands at 65 k-points) on 16 vCPUs (AMD EPYC), summing to 63 min.", "BoltzTraP2, band interpolation and Boltzmann transport (24 atoms, 16 bands, 78 irreducible k-points): 8 s on 4 vCPUs (AMD EPYC).", "BoltzTraP2, band interpolation and search for valleys (24 atoms, 16 bands, 78 irreducible k-points): 4 s on 4 vCPUs (AMD EPYC).", "Together these used 19 vCPU-hours."]}}